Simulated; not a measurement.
{"formula": "C12H34Cl6O14Tb2", "space_group": "P-1", "property": "orbital make-up of the electronic states", "method": {"name": "r²SCAN+rVV10, with Löwdin's projections of the states", "program": "our DFT code", "known_error": "In our tests on 61 crystals, our DFT code and VASP agreed within 0.05 eV on a centre and 1 point on a share nine times in ten, but another choice of orbitals often changes a share by 10 to 60% of itself, and typically moves a centre by 0.1 eV, or by 0.3 for an early metal's d and 0.7 for a metal's p."}, "notes": ["Our DFT code projects the states on free atoms' orbitals, made orthogonal by Löwdin's method, and our own script averages over energy, so counts and shares are approximate.", "A shell's centre is the mean energy of the middle 80% of its filled states, over all its element's atoms, and its marks are the means around their 10% and 90% points. Its count includes its share of the bonds, so a formally empty shell has one too.", "What a shell has below the lowest energy that is counted, as in the 2s bands of N, O and F, is left out, so its count can be short.", "Energies are from the valence-band top, and states are counted down to −12 eV. A shell may have gaps between its marks, so its centre is a mean and needn't be a level. Weight in a distant band can pull a mark far out, and the centre too.", "The shares of the highest filled and the lowest empty state are means over any states that are degenerate with them. Those within 0.3 eV can differ, since a flatter band nearby can outweigh that state.", "The rest of the states lies in shells that aren't named, such as most elements' outer s, or in no orbital, as between the atoms. Most metals' empty p shells aren't projected on, so their neighbours' counts and shares take in part of that weight.", "The d shell of Tb is wide enough to take in part of the neighbours' states, so its weight in the filled states can be too high.", "The remaining notes are on the crystal's structure and ground state.", "Tb is calculated as trivalent, with its 4f electrons held in the core, so their moment and levels are left out. Its PAW file is pslibrary's, regenerated with an added f projector that was set by agreement with VASP.", "Tb's filled 4f level can really lie above the anions' bands, and narrow the gap greatly.", "The gap in r²SCAN+rVV10 is usually too narrow, unless a real 4f level lies inside it."], "values": {"filled_shells": {"Tb 5d": {"electrons_per_atom": 1.2, "centre_eV": -2.88, "lower_mark_eV": -6.2, "upper_mark_eV": -0.9}, "H 1s": {"electrons_per_atom": 0.5, "centre_eV": -5.25, "lower_mark_eV": -9.2, "upper_mark_eV": -1.3}, "C 2p": {"electrons_per_atom": 2.6, "centre_eV": -4.94, "lower_mark_eV": -8.4, "upper_mark_eV": -1.4}, "O 2p": {"electrons_per_atom": 4.7, "centre_eV": -3.9, "lower_mark_eV": -7.9, "upper_mark_eV": -0.8}, "Cl 3p": {"electrons_per_atom": 5.6, "centre_eV": -0.84, "lower_mark_eV": -1.8, "upper_mark_eV": -0.2}}, "shares_within_0.3_eV_of_the_valence_band_top_percent": {"Cl 3p": 63, "O 2p": 24, "C 2p": 8, "H 1s": 3, "the rest": 1}, "shares_within_0.3_eV_of_the_conduction_band_bottom_percent": {"Tb 5d": 76, "H 1s": 5, "C 2p": 3, "O 2p": 3, "Cl 3p": 3, "the rest": 10}, "shares_of_the_highest_filled_state_percent": {"Cl 3p": 60, "O 2p": 27, "C 2p": 8, "H 1s": 4, "the rest": 1}, "shares_of_the_lowest_empty_state_percent": {"Tb 5d": 48, "H 1s": 18, "C 2p": 7, "Cl 3p": 2, "O 2p": 2, "the rest": 22}}, "structure": {"cell": {"a": 7.009, "b": 8.627, "c": 12.328, "alpha": 70.52, "beta": 77.24, "gamma": 66.94}, "sites": [["Tb", "2i", 0.129, 0.4096, 0.222], ["H", "2i", 0.0355, 0.9518, 0.3397], ["H", "2i", 0.0681, 0.6999, 0.3294], ["H", "2i", 0.0455, 0.0119, 0.1036], ["H", "2i", 0.0855, 0.7075, 0.8967], ["H", "2i", 0.138, 0.764, 0.5902], ["H", "2i", 0.1814, 0.3235, 0.5151], ["H", "2i", 0.2449, 0.1044, 0.0446], ["H", "2i", 0.2793, 0.0589, 0.4065], ["H", "2i", 0.2817, 0.5989, 0.4646], ["H", "2i", 0.3432, 0.4484, 0.6036], ["H", "2i", 0.3267, 0.9135, 0.7977], ["H", "2i", 0.3778, 0.8231, 0.1801], ["H", "2i", 0.376, 0.9981, 0.8984], ["H", "2i", 0.4761, 0.7063, 0.6702], ["H", "2i", 0.478, 0.5303, 0.7631], ["H", "2i", 0.4968, 0.3068, 0.0463], ["H", "2i", 0.5189, 0.877, 0.3185], ["C", "2i", 0.084, 0.4421, 0.542], ["C", "2i", 0.1455, 0.0674, 0.1231], ["C", "2i", 0.2175, 0.5381, 0.5497], ["C", "2i", 0.2771, 0.9311, 0.2167], ["C", "2i", 0.4179, 0.9909, 0.2598], ["C", "2i", 0.4484, 0.9227, 0.835], ["O", "2i", 0.0121, 0.6049, 0.3423], ["O", "2i", 0.0164, 0.2223, 0.1595], ["O", "2i", 0.0801, 0.67, 0.605], ["O", "2i", 0.1535, 0.8588, 0.3141], ["O", "2i", 0.2921, 0.1169, 0.3222], ["O", "2i", 0.4167, 0.2495, 0.1117], ["O", "2i", 0.4308, 0.4066, 0.2873], ["Cl", "2i", 0.2247, 0.6709, 0.0575], ["Cl", "2i", 0.2509, 0.4029, 0.8534], ["Cl", "2i", 0.2667, 0.9395, 0.5733]], "relaxed_in": "r²SCAN+rVV10", "starting_structure": "a measured one from the Crystallography Open Database"}, "ground_state": {"method": "r²SCAN+rVV10", "program": "our DFT code", "energy_above_hull_meV_per_atom": 134, "magnetic_order_without_4f_moments": "none"}, "run_times": {"this_property": ["Our DFT code, r²SCAN+rVV10 single point with density of states (68 atoms, 48 k-points, 360-point k-mesh for the density of states): 5.9 min on 16 vCPUs (Intel Xeon)."]}}